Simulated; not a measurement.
{"formula": "CH5MnO4P", "space_group": "Pnma", "property": "one free layer's structure and bands, and the energy to peel it off the crystal", "method": {"name": "r²SCAN+rVV10, with HSE06 for the gap that is marked so", "program": "dft", "known_error": "Layers with moments or a Hubbard U are all but untested against measurement, and in our tests of r²SCAN+rVV10 on others its exfoliation energies lay within the wide scatter of measurements for three crystals and 35% under the one measurement for a fourth, the gaps of 11 monolayers were on average a fifth narrower than tunnelling spectra give on a substrate (which itself narrows them), and the ionisation energies of three dichalcogenides were within 0.15 eV of the usual values on a substrate, so that with the narrow gaps their affinities came out 0.4 to 0.6 eV too large, while wide-gap BN's ionisation energy was 1.5 eV too small. Those tests were all without HSE06."}, "notes": ["X lies along the layer's a, and Y along its b.", "The layer's values leave out spin–orbit coupling.", "The free layer keeps the order of spins that it has within the crystal, and no other was tried.", "The shortest contact between the crystal's layers is H–H.", "The layer was relaxed with about 14 Å of vacuum between its images, keeping its symmetry, and wasn't tested for distortions or unstable vibrations. Its cell is converged to about 0.3% by its stress, with any steps made between relaxations in fixed cells.", "The space group and the ground state are the bulk crystal's, as are the sizes of the errors in the later notes, though their warnings about the method hold for the layer too.", "The remaining notes are on the crystal's structure and ground state.", "Without a U, the gap in r²SCAN+rVV10 of a compound with moments on an open d shell can be several times too narrow.", "r²SCAN+rVV10 can choose the wrong magnetic order, or give one to a crystal that really has none."], "caution": "Some of these results are doubtful; see the notes after them.", "structure": {"free_layer": {"layer_group_in_its_standard_setting": "pm2_1n", "cell": {"a": 4.82, "b": 5.778, "gamma": 90.0}, "columns": ["element", "x", "y", "height_Å", "moment_within_its_sphere_μB"], "atoms": [["Mn", 0.5709, 0.5, -0.244, 4.18], ["Mn", 0.0709, 0.0, 0.244, -4.18], ["H", 0.6143, 0.154, -3.924, 0.0], ["H", 0.6143, 0.846, -3.924, 0.0], ["H", 0.9285, 0.0, -3.622, 0.0], ["H", 0.1253, 0.366, -1.762, 0.0], ["H", 0.1253, 0.634, -1.762, 0.0], ["H", 0.6253, 0.134, 1.762, 0.0], ["H", 0.6253, 0.866, 1.762, 0.0], ["H", 0.4285, 0.5, 3.622, 0.0], ["H", 0.1143, 0.346, 3.924, 0.0], ["H", 0.1143, 0.654, 3.924, 0.0], ["C", 0.7046, 0.0, -3.468, 0.0], ["C", 0.2046, 0.5, 3.468, 0.0], ["P", 0.6333, 0.0, -1.712, 0.0], ["P", 0.1333, 0.5, 1.712, 0.0], ["O", 0.2474, 0.5, -1.824, 0.01], ["O", 0.3229, 0.0, -1.489, -0.03], ["O", 0.7782, 0.2136, -1.081, 0.01], ["O", 0.7782, 0.7864, -1.081, 0.01], ["O", 0.2782, 0.2864, 1.081, -0.01], ["O", 0.2782, 0.7136, 1.081, -0.01], ["O", 0.8229, 0.5, 1.489, 0.03], ["O", 0.7474, 0.0, 1.824, -0.01]], "relaxed_in": "r²SCAN+rVV10"}, "bulk_crystal": {"cell": {"a": 16.972, "b": 5.778, "c": 4.82}, "sites": [["Mn", "4c", 0.2359, 0.25, 0.1777], ["H", "4c", 0.4645, 0.25, 0.0321], ["H", "8d", 0.018, 0.5969, 0.2178], ["H", "8d", 0.1472, 0.116, 0.7302], ["C", "4c", 0.4547, 0.25, 0.8084], ["P", "4c", 0.3513, 0.25, 0.7391], ["O", "4c", 0.1443, 0.25, 0.8525], ["O", "4c", 0.3381, 0.25, 0.4285], ["O", "8d", 0.186, 0.5362, 0.3839]], "relaxed_in": "r²SCAN+rVV10", "starting_structure": "a calculated one from the Materials Project"}}, "values": {"exfoliation_energy_meV_per_Å2": 9.8, "exfoliation_energy_meV_per_atom": 11, "layer_band_gap_eV": 3.55, "layer_gap_is_direct": null, "layer_least_direct_gap_eV": 3.65, "layer_least_direct_gap_at": "Γ", "layer_band_gap_hse06_eV": 4.88, "layer_ionisation_energy_eV": 4.32, "layer_electron_affinity_eV": 0.77, "layer_magnetic_order": "antiferromagnetic", "layer_thickness_between_outermost_nuclei_Å": 7.85, "layer_strain_when_freed_percent": 0.0, "layer_spacing_in_the_crystal_Å": 8.49, "shortest_contact_between_layers_Å": 2.46}, "ground_state": {"method": "r²SCAN+rVV10", "program": "dft", "energy_above_hull_meV_per_atom": 40, "magnetic_order": "antiferromagnetic"}, "notes_on_the_results": {"notes": ["The layer's gap comes out indirect, with its valence top at Y and its conduction bottom at Γ, but by under 0.1 eV, too little for the method to settle.", "In HSE06, by the DFT code, at the same positions and without spin–orbit coupling, the layer's gap is 4.88 eV. The crystal's gap in HSE06 is 5.14 eV.", "The lowest empty level lies so near the vacuum's that it may be a diffuse state, which spreads out from the layer's faces. Its depth, and so the gap and the affinity, can depend much on the functional.", "The remaining notes are on the crystal's structure and ground state.", "The crystal's relaxation began in space group Pna2_1 with 48 atoms in the primitive cell, and ended within 0.03 Å of the higher symmetry of space group Pnma."]}, "run_times": {"this_property": ["r²SCAN+rVV10 single point, 5 runs (spin-polarised): from 13 s (24 atoms, 20 k-points, cell with vacuum) to 33 s (48 atoms, 40 k-points) on 16 vCPUs (AMD EPYC), summing to 2.0 min.", "r²SCAN+rVV10 relaxation in a fixed cell, 3 runs (24 atoms, 20 k-points, spin-polarised, cell with vacuum): from 20 s to 24 s (both of those: 6 steps) on 16 vCPUs (AMD EPYC), summing to 64 s.", "r²SCAN+rVV10 single point with band energies, 2 runs (24 atoms, 20 k-points, spin-polarised, cell with vacuum): 25 s (bands at 22 k-points) and 40 s (bands at 58 k-points) on 16 vCPUs (AMD EPYC).", "HSE06 single point with band energies, 2 runs (12 k-points, spin-polarised): 52 s (24 atoms, bands at 2 k-points, cell with vacuum) and 55 s (48 atoms, bands at 1 k-point) on 16 vCPUs (AMD EPYC).", "Together these used 95 vCPU-minutes."]}}